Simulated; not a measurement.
{"formula": "Ca8Y", "space_group": "I4/mmm", "property": "a calculation that gave no result", "of": {"calculation": "a calculation of field gradients", "settings": {"element": "Ca", "spin_orbit": false}}, "method": {"name": "a calculation of field gradients, for the crystal as relaxed in r²SCAN", "program": "dft"}, "caution": "The crystal's structure or ground state is in some doubt; see the notes after the results.", "structure": {"cell": {"a": 11.715, "c": 5.477}, "sites": [["Ca", "8h", 0.3371, 0.3371, 0], ["Ca", "8i", 0.3289, 0, 0], ["Y", "2a", 0, 0, 0]], "relaxed_in": "r²SCAN", "starting_structure": "a calculated one from the Alexandria database"}, "ground_state": {"method": "r²SCAN", "program": "dft", "energy_above_hull_meV_per_atom": 52, "magnetic_order": "antiferromagnetic"}, "notes_on_the_results": {"notes": ["The electrons settled in another state when they were calculated again.", "The remaining notes are on the crystal's structure and ground state.", "Only some starts reach its moments, and DFT often gives such a metal moments that the real one lacks, so this one's may not be real."]}, "run_times": {"this_calculation": ["r²SCAN single point with electric field gradients, 3 runs (18 atoms, spin-polarised): from 3.1 min (144 k-points) to 5.9 min (300 k-points) on 16 vCPUs (AMD EPYC), summing to 13 min."]}}